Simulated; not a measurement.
{"formula": "Sb2TeS5", "space_group": "Cmcm", "property": "dielectric response", "method": {"name": "r²SCAN perturbation theory for the field, and r²SCAN+rVV10 finite displacements for the vibrations, at 0 K", "program": "dft", "known_error": "In our tests against measurements, in r²SCAN, electronic permittivities of main-group and closed-shell compounds were typically 4% too high (65 crystals)."}, "notes": ["In our tests on crystals that have gaps under 1.5 eV and no Pb or Bi, the electronic permittivity was up to 40% off.", "The indices and the reflectance, at normal incidence, hold well below the gap and above the vibrations, and the polarisability is by Clausius and Mossotti's relation. A single permittivity is a mean over directions, and the single index and the reflectance follow from the mean electronic permittivity. The principal indices are listed lowest first, and the birefringence is their spread.", "Tensors have x along a and y in the plane of a and b, and a Born tensor is that of the atom at its site's listed position, with a row for each direction of the field. An element's sites are numbered in the structure's order.", "The listed frequencies are harmonic, at Γ and transverse, with each degenerate set given once, and a negative one is imaginary. Stability away from Γ wasn't calculated.", "The values leave out spin–orbit coupling.", "The remaining notes are on the crystal's structure and ground state.", "Without spin–orbit coupling, a narrow gap in r²SCAN+rVV10 of a compound of Sb, Te, Hg or Tl can be too wide as well as too narrow."], "caution": "Some of these results are doubtful; see the notes after them.", "values": {"static_permittivity": null, "electronic_permittivity": 16.1, "ionic_permittivity": null, "refractive_index": 4.02, "principal_refractive_indices": [2.562, 3.244, 5.595], "birefringence": 3.033, "reflectance_below_the_gap": 0.362, "electronic_polarisability_Å3_per_formula_unit": 47.6, "static_permittivity_tensor": null, "electronic_permittivity_tensor": [[31.3, 0, 0], [0, 6.56, 0], [0, 0, 10.5]], "born_charges_e": [{"site": "Sb", "mean": 5.31, "tensor": [[7.7, 0, 0], [0, 2.99, 0.97], [0, 2.13, 5.25]]}, {"site": "Te", "mean": 6.36, "tensor": [[11.73, 0, 0], [0, 1.23, 0], [0, 0, 6.13]]}, {"site": "S1", "mean": -5.5, "tensor": [[-11.54, 0, 0], [0, -1.17, 0], [0, 0, -3.78]]}, {"site": "S2", "mean": -2.1, "tensor": [[-0.07, 0, 0], [0, -1.73, -0.13], [0, -0.94, -4.5]]}, {"site": "S3", "mean": -3.64, "tensor": [[-7.72, 0, 0], [0, -1.28, -0.23], [0, 0.13, -1.92]]}], "infrared_active_frequencies_cm-1": [-195, -104, -31, 66, 67, 74, 81, 107, 120, 144, 168, 190, 201, 246, 313, 317, 332, 367], "permittivity_that_each_adds": null, "other_optical_frequencies_cm-1": [-194, -107, 9, 38, 40, 41, 54, 59, 87, 89, 89, 95, 99, 99, 113, 124, 133, 160, 162, 208, 245, 253, 253, 306, 310, 353, 359], "highest_polar_longitudinal_frequency_cm-1": 374}, "structure": {"cell": {"a": 5.376, "b": 14.383, "c": 12.362}, "sites": [["Sb", "8f", 0, 0.1677, 0.0648], ["Te", "4c", 0, 0.8305, 0.25], ["S", "4c", 0, 0.289, 0.25], ["S", "8f", 0, 0.0589, 0.609], ["S", "8f", 0, 0.3082, 0.5488]], "relaxed_in": "r²SCAN+rVV10", "starting_structure": "a calculated one from the Alexandria database"}, "ground_state": {"method": "r²SCAN+rVV10", "program": "dft", "energy_above_hull_meV_per_atom": 120, "magnetic_order": "none"}, "notes_on_the_results": {"notes": ["Light that passes straight through the layers has indices of 3.244 and 5.595, which differ by 2.351. The least direct gap is only 0.54 eV in r²SCAN, whose gaps are usually too narrow, so the electronic permittivity and the figures that follow from it may be too large. In our tests r²SCAN's ε∞ was 7% above measurement in GaAs, but 29% in Cu₂O, whose band edge has d states.", "The static permittivity is too unsure to count as a result. A vibration at Γ is imaginary, at 195i cm⁻¹, so in r²SCAN+rVV10 the crystal would distort, unless zero-point motion or heat holds it. The ions' response holds only at a minimum. Moving the atoms along the vibration at 195i cm⁻¹ would lower the space group to Ama2. From the electrons and the real vibrations alone, the static permittivity would be 35.8 along a, 9.50 along b and 51.8 along c, with a mean of 32.4.", "The lowest optical vibration's kinetic energy is 77% S and 22% Te, and the highest one's 83% S and 15% Te.", "By site, the lowest vibration's kinetic energy is 76% S1 and 22% Te.", "The structure's symmetry forbids piezoelectricity."]}, "run_times": {"this_property": ["r²SCAN+rVV10 finite-difference Γ-point phonons with their ground state (16 atoms, 80 k-points): 2.7 min on 16 vCPUs (AMD EPYC).", "r²SCAN DFPT permittivity and Born charges with their ground state (16 atoms, 80 k-points, 675-point k-mesh for the density and further k-points of its own for the field's response): 17 s on one H100 GPU.", "Together these used 43 vCPU-minutes and 17 s of an H100."]}}